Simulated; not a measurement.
{"formula": "Na2PdC2", "space_group": "P-3m1", "property": "dielectric response", "method": {"name": "r²SCAN perturbation theory, at 0 K", "program": "dft", "known_error": "In our tests against measurements, in r²SCAN, electronic permittivities over 5, in transition metals' compounds, were typically 16% too high (12 crystals), and static ones under 20 in those compounds were 13% off (10, mostly measured at room temperature)."}, "notes": ["In our tests on crystals that have gaps under 1.5 eV and no Pb or Bi, the electronic permittivity was up to 40% off.", "The indices and the reflectance, at normal incidence, hold well below the gap and above the vibrations, and the polarisability is by Clausius and Mossotti's relation. A single permittivity is a mean over directions, and the single index and the reflectance follow from the mean electronic permittivity. The principal indices are listed lowest first, and the birefringence is their spread.", "Tensors have x along a and y in the plane of a and b, and a Born tensor is that of the atom at its site's listed position, with a row for each direction of the field.", "The listed frequencies are harmonic, at Γ and transverse, with each degenerate set given once. Stability away from Γ wasn't calculated.", "The remaining notes are on the crystal's structure and ground state.", "In an intermetallic compound, boride, carbide or silicide of a transition metal, the gap in r²SCAN can be too wide as well as too narrow."], "caution": "Some of these results are doubtful; see the notes after them.", "structure": {"cell": {"a": 4.44, "c": 5.245}, "sites": [["Na", "2d", "1/3", "2/3", 0.2812], ["Pd", "1a", 0, 0, 0], ["C", "2c", 0, 0, 0.3799]], "relaxed_in": "r²SCAN", "starting_structure": "a calculated one from the Materials Project"}, "values": {"static_permittivity": 10.6, "electronic_permittivity": 6.55, "ionic_permittivity": 4.08, "refractive_index": 2.56, "principal_refractive_indices": [2.19, 2.19, 3.17], "birefringence": 0.98, "reflectance_below_the_gap": 0.192, "electronic_polarisability_Å3_per_formula_unit": 13.9, "static_permittivity_tensor": [[7.06, 0, 0], [0, 7.06, 0], [0, 0, 17.8]], "electronic_permittivity_tensor": [[4.8, 0, 0], [0, 4.8, 0], [0, 0, 10.1]], "born_charges_e": [{"site": "Na", "mean": 1.08, "tensor": [[1.13, 0, 0], [0, 1.13, 0], [0, 0, 0.99]]}, {"site": "Pd", "mean": -1.37, "tensor": [[-0.6, 0, 0], [0, -0.6, 0], [0, 0, -2.91]]}, {"site": "C", "mean": -0.4, "tensor": [[-0.83, 0, 0], [0, -0.83, 0], [0, 0, 0.47]]}], "infrared_active_frequencies_cm-1": [91, 173, 324, 521], "permittivity_that_each_adds": [2.51, 1.0, 0.52, 0.06], "other_optical_frequencies_cm-1": [158, 171, 372, 1886], "highest_polar_longitudinal_frequency_cm-1": 525}, "measured": ["The measured highest zone-centre phonon that isn't an LO mode is 1862 cm⁻¹, the C–C stretch (quoted by Billetter, thesis, 2010).", "A measured frequency includes anharmonicity, which a harmonic one leaves out, and a mode that the measurement doesn't see can lie higher."], "ground_state": {"method": "r²SCAN", "program": "dft", "energy_above_hull_meV_per_atom": 23, "magnetic_order": "none"}, "notes_on_the_results": {"notes": ["The k-mesh may be coarse for the vibrations. It wasn't refined further, since a small error in their forces would change the static permittivity by under 4%.", "The least direct gap is only 1.09 eV in r²SCAN, whose gaps are usually too narrow, so the electronic permittivity and the figures that grow with it may be too large. In our tests r²SCAN's ε∞ was 7% above measurement in GaAs, but 29% in Cu₂O, whose band edge has d states.", "Of the 4.08 that the ions add to the mean permittivity, 2.51 comes from the vibration at 91 cm⁻¹ (kinetic energy 74% Na and 21% Pd), 1.00 from that at 173 cm⁻¹ (67% Na and 32% Pd) and 0.52 from that at 324 cm⁻¹ (86% C). The polar vibrations' mean frequency, weighted by what each adds and taken over inverse squares, is 109 cm⁻¹.", "The lowest optical vibration's kinetic energy is 74% Na and 21% Pd, and the highest one's 100% C.", "The structure's symmetry forbids piezoelectricity."]}, "run_times": {"this_property": ["r²SCAN DFPT Γ-point phonons, permittivity and Born charges with their ground state (5 atoms, 288 k-points, 972-point k-mesh for the density and further k-points of its own for the field's response): 2.8 min on 4 vCPUs (Intel Xeon Platinum 8488C)."]}}